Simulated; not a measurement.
{"formula": "LaY2Ni6", "space_group": "P6/mmm", "property": "Bader charges", "method": {"name": "r²SCAN, with Bader's analysis of the density", "program": "our DFT code", "known_error": "In our tests on over 100 crystals, our DFT code's and VASP's mean charges of an element differed by 0.01 e in the median, and by about 0.3 e at most, in perchlorates, where our DFT code's match a calculation with all the electrons."}, "notes": ["A Bader charge is not an oxidation state: in a salt it's usually smaller, and in an alloy it also counts how the atoms share the space.", "Our own script averages the atoms' charges, and gives any maximum of the density on a bond between two like atoms of a non-metal or metalloid to those atoms.", "Electrons between the atoms, as in an electride, count as an atom's unless the density has a maximum there."], "caution": "The crystal's structure or ground state is in some doubt; see the notes after the results.", "structure": {"cell": {"a": 6.889, "c": 3.884}, "sites": [["La", "1a", 0, 0, 0], ["Y", "2c", "1/3", "2/3", 0], ["Ni", "6k", 0.3359, 0, 0.5]], "relaxed_in": "r²SCAN", "starting_structure": "a calculated one from the Alexandria database"}, "values": {"mean_charges_e": {"La": 1.41, "Y": 1.71, "Ni": -0.81}, "mean_basin_volumes_Å3": {"La": 20.6, "Y": 15.5, "Ni": 18.0}}, "ground_state": {"method": "r²SCAN", "program": "our DFT code", "energy_above_hull_meV_per_atom": 35, "magnetic_order": "antiferromagnetic"}, "notes_on_the_results": {"notes": ["The remaining notes are on the crystal's structure and ground state.", "DFT often gives a metal weak moments that the real one lacks, so this one's may not be real."]}, "run_times": {"this_property": ["Our DFT code, r²SCAN single point with Bader charges (18 atoms, 7×7×7 k-mesh, spin-polarised): 32 s on 16 vCPUs (AMD EPYC)."]}}